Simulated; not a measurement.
{"formula": "Bi3Ru3O11", "space_group": "Pn-3", "property": "magnetic ground state among collinear orders", "method": {"name": "r²SCAN", "program": "dft", "known_error": "On oxides and halides that come out as metals without a U in our tests, it told rightly whether a magnet has a net moment or is an antiferromagnet in 25 of 44, and gave moments to 32 of 38 that have no magnetic order. Its competing phases and elements may have used one too. Put on one zero, their energies agreed within 0.13 meV per atom in nine of ten, but about one magnetic run in fifty ended in another state."}, "notes": ["The moments are spins alone, and a site's is that within a sphere whose radius is about 0.4 of its atom's shortest bond. That holds only a third to three quarters of a 4d or 5d ion's spin.", "A label such as O2 counts that element's sites, in the structure's order.", "The values with spin–orbit coupling rest on a further run, with no atom moved and the spins started along c. All the others leave it out.", "Without a U, r²SCAN can turn an insulating oxide or halide with moments into a metal.", "The magnetic orders were compared without spin–orbit coupling, which is strong on Ru, and can change which is lowest.", "r²SCAN can give a metal moments that are too large, or that the real one lacks, and can choose the wrong order."], "caution": "Some of these results are doubtful; see the notes after them.", "values": {"magnetic_order": "ferrimagnetic", "kind_of_order_is_decided_in_this_method": false, "net_moment_μB_per_formula_unit": 0.64, "magnetisation_T": 0.037, "site_moments_μB": {"Ru": [0.71, -0.48], "O2": [0.05, -0.05], "O3": [0.08, 0.04, -0.02]}, "spin_polarisation_at_fermi_level_percent": -41, "with_spin_orbit": {"sizes_of_spin_moments_μB": {"Ru": {"from": 0.46, "to": 0.69}}, "net_spin_moment_μB_per_formula_unit": 0.64}, "without_it_on_the_same_k_points": {"sizes_of_spin_moments_μB": {"Ru": {"from": 0.48, "to": 0.71}}, "net_spin_moment_μB_per_formula_unit": 0.64}, "list_of_orders": [{"order": "the ground state's order (spins opposed in all of the Ru–Ru pairs at 2.51 Å, half at 3.61 Å and none at 6.91 Å)", "energy_meV_per_magnetic_atom": -21}, {"order": "spins opposed in all of the Ru–Ru pairs at 2.51 Å, half at 3.61 Å and 1/3 at 6.91 Å", "energy_meV_per_magnetic_atom": -15.5}, {"order": "spins opposed in 1/3 of the Ru–Ru pairs at 2.51 Å, 2/3 at 3.61 Å and none at 6.91 Å (0.4 to 0.7 μB on Ru)", "energy_meV_per_magnetic_atom": -14.7}, {"order": "spins opposed in all of the Ru–Ru pairs at 2.51 Å, half at 3.61 Å and 2/3 at 6.91 Å", "energy_meV_per_magnetic_atom": -12.3}, {"order": "parallel spins (0.2 μB on Ru)", "energy_meV_per_magnetic_atom": 0}]}, "structure": {"origin_choice": 2, "cell": {"a": 9.312}, "sites": [["Bi", "4b", 0, 0, 0], ["Bi", "8e", 0.3837, 0.3837, 0.3837], ["Ru", "12g", 0.113, 0.75, 0.25], ["O", "8e", 0.1475, 0.1475, 0.1475], ["O", "12f", 0.59, 0.25, 0.25], ["O", "24h", 0.0364, 0.1002, 0.7561]], "relaxed_in": "r²SCAN", "starting_structure": "a measured one from the Crystallography Open Database"}, "ground_state": {"method": "r²SCAN", "program": "dft", "energy_above_hull_meV_per_atom": 0}, "notes_on_the_results": {"notes": ["By their coarse meshes of k-points, the list's energies can be several meV off.", "The polarisation is averaged over about 0.1 eV, and is negative since it favours the minority spin.", "One compound that might be among its lowest competing phases, Bi₁₅Ru₁₆O₅₅ (from the Materials Project, space group Cm, with 172 atoms in its primitive cell), went uncalculated, so the energy above the hull may be too low.", "The magnetic order is undecided, since the lowest states are too close to rank with confidence. One of them has opposed spins and no net moment, and the values are for another. Spins are opposed in all of the Ru–Ru pairs at 2.55 Å and in half at 3.61 Å.", "This is the lowest state found from 21 collinear starts. The list's distances and energies, per Ru, are from rougher runs with fewer k-points, on the structure relaxed from parallel spins. With the two compared states relaxed and with the full k-points, this state lies 29 meV per Ru below parallel spins. The list leaves out further states, from −10.9 up.", "In its magnetic order, a distortion shifts atoms by up to 0.03 Å, which is averaged out in the structure that is given. Before that averaging, half of Ru has 6 O at 1.95 to 1.99 Å and half has 6 O at 1.95 to 2.01 Å."]}}